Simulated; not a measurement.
{"formula": "FeCr3(PO4)6", "space_group": "P1", "property": "band gap", "method": {"name": "HSE06, without phonons or spin–orbit coupling", "program": "dft", "known_error": "In our tests on 44 magnetic insulators of 3d metals, HSE06 missed the measured gap, mostly an edge of absorption, by 0.7 eV on average, and was usually too wide."}, "notes": ["The least direct gap is taken within one spin.", "HSE06's band edges were sought on its k-mesh, at points where the ground state's bands lie at or near their edges, and where its own levels pointed to a narrower gap. So a place that symmetry doesn't fix is usually taken from those bands, and is only rough.", "HSE06 can hold up moments and open a false gap in a compound that is really a metal, as many with one d electron or a mixed valence are.", "Coordinates of k are in the reciprocal axes of the conventional cell.", "The remaining notes are on the crystal's structure and ground state.", "r²SCAN+U can choose the wrong magnetic order, or give one to a crystal that really has none.", "With a U, an order of the d orbitals can distort a crystal far more than it really does."], "caution": "The crystal's structure or ground state is in some doubt; see the notes after the results.", "values": {"band_gap_eV": 0.27, "gap_type": "indirect", "valence_top_at": "zone-boundary point k = (0.5, 0, 0)", "conduction_bottom_at": "Γ", "least_direct_gap_eV": 0.43, "least_direct_gap_at": "near k = (0.11, 0.32, −0.23)", "sizes_of_the_largest_moments_within_atomic_spheres_μB": {"Fe": 3.97, "Cr": 1.69, "O": 0.22}}, "structure": {"cell": {"a": 8.216, "b": 8.237, "c": 8.579, "alpha": 61.45, "beta": 61.65, "gamma": 60.1}, "sites": [["Fe", "1a", 0, 0, 0], ["Cr", "1a", 0.2842, 0.2867, 0.1416], ["Cr", "1a", 0.5063, 0.5013, 0.4925], ["Cr", "1a", 0.7776, 0.7836, 0.6574], ["P", "1a", 0.1123, 0.6648, 0.8248], ["P", "1a", 0.1742, 0.6121, 0.3243], ["P", "1a", 0.3978, 0.1098, 0.8247], ["P", "1a", 0.6116, 0.8908, 0.3224], ["P", "1a", 0.667, 0.398, 0.8265], ["P", "1a", 0.8909, 0.1767, 0.3216], ["O", "1a", 0.0139, 0.6375, 0.5069], ["O", "1a", 0.0981, 0.16, 0.2911], ["O", "1a", 0.1172, 0.4736, 0.9871], ["O", "1a", 0.1315, 0.8225, 0.8502], ["O", "1a", 0.164, 0.456, 0.2831], ["O", "1a", 0.1701, 0.8031, 0.1629], ["O", "1a", 0.1952, 0.1333, 0.8456], ["O", "1a", 0.2662, 0.6273, 0.642], ["O", "1a", 0.38, 0.5314, 0.3463], ["O", "1a", 0.4107, 0.1269, 0.989], ["O", "1a", 0.4596, 0.0983, 0.2891], ["O", "1a", 0.4665, 0.4177, 0.9806], ["O", "1a", 0.4701, 0.2608, 0.6415], ["O", "1a", 0.53, 0.7454, 0.3455], ["O", "1a", 0.5456, 0.9027, 0.813], ["O", "1a", 0.6343, 0.4669, 0.6386], ["O", "1a", 0.6434, 0.8355, 0.5089], ["O", "1a", 0.7385, 0.5456, 0.8112], ["O", "1a", 0.7443, 0.3818, 0.3438], ["O", "1a", 0.8083, 0.8611, 0.1696], ["O", "1a", 0.8171, 0.1912, 0.8548], ["O", "1a", 0.8344, 0.0187, 0.5038], ["O", "1a", 0.8707, 0.1695, 0.1591], ["O", "1a", 0.9089, 0.7426, 0.7975]], "relaxed_in": "r²SCAN+U (U = 2.5 eV on Fe and 1 eV on Cr)", "starting_structure": "a calculated one from the Alexandria database"}, "ground_state": {"method": "r²SCAN+U", "program": "dft", "energy_above_hull_meV_per_atom": 94, "band_gap_eV": 0.0, "magnetic_order": "ferromagnetic"}, "notes_on_the_results": {"notes": ["Both edges belong to the majority spin.", "The remaining notes are on the crystal's structure and ground state.", "The crystal's relaxation began in space group R3 with 34 atoms in the primitive cell, and didn't keep that symmetry.", "The crystal comes out as a metal with its U, which suits insulators: a U favours moments, and an order of charges or orbitals that would open a gap can be missed."]}, "run_times": {"this_property": ["HSE06 single point with band energies, 4 runs (34 atoms, 48 k-points, spin-polarised): from 3.4 min (bands at 12 k-points) to 4.0 min (bands at 14 k-points) on 32 vCPUs (AMD EPYC), summing to 15 min.", "PBEsol+U single point, 8 runs (34 atoms, 8 k-points, spin-polarised): 22 to 34 s each on 4 vCPUs (AMD EPYC), summing to 3.8 min.", "PBEsol+U search for the lowest filling of the orbitals (34 atoms, 8 k-points, spin-polarised, light settings): 5.6 min on 4 vCPUs (AMD EPYC).", "Together these used 8.8 vCPU-hours."]}}